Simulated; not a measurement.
{"formula": "Ba2YGaTe5", "space_group": "Cmc2_1", "property": "point defect", "of": {"defect": "Tm on Y's site"}, "method": {"name": "r²SCAN+rVV10 supercell at one k-point, searched from several starting structures in PBEsol, corrected for its size, and set against HSE06's band edges, with the 4f electrons of Tm held in the core, as many as Tm³⁺ has", "program": "VASP 6.6.1, with our DFT code for the band edges and the permittivity, and pydefect 0.10.1 for the correction", "known_error": "This sort of defect wasn't checked systematically, but donors' levels deeper than 0.1 eV were 0.4 eV from measured ones on average, and anion vacancies' 0.6 eV; any level at which the 4f shell of Tm gains or loses an electron is missing, and so is any charge that needs one; formation energies were 0.5 eV off for Schottky and Frenkel pairs, nearly all in halides, and a like calculation of neutral oxygen vacancies was 0.8 eV off."}, "notes": ["Charges from +2 to −2 were calculated, in a supercell of 54 atoms whose images lie 12.1 Å apart. There, at one mean-value k-point, away from Γ, VASP relaxed 16 defect structures with PBEsol, and then, with r²SCAN+rVV10, the best at each charge that the defect held. A relaxation stops, often at its first step in the second functional, once it is predicted to gain under 4 meV more in the first or 8 meV in the second, and that gain is counted. One that runs out of steps may have up to 50 meV left. The size correction (after Kumagai and Oba) uses a static permittivity of 13.4 to 14.4 by axis.", "The competing phases have Tm only as trivalent, so a real phase with another valence could raise the defect's least cost.", "The 4f electrons of Tm are held in the core, so any band edge, level or trapping that they would bring is left out.", "An electron that might trap itself beside it wasn't sought. Only the nearest neighbours are listed, so longer bonds may be left out.", "The remaining notes are on the crystal's structure and ground state.", "Without spin–orbit coupling, a narrow gap in r²SCAN+rVV10 of a compound of Sb, Te, Hg or Tl can be too wide as well as too narrow.", "With spin–orbit coupling a gap in r²SCAN+rVV10 is usually too narrow, so it needn't be nearer the real one than the gap without."], "structure": {"cell": {"a": 4.467, "b": 20.16, "c": 14.149}, "sites": [["Ba", "4a", 0, 0.1215, 0], ["Ba", "4a", 0, 0.1268, 0.3612], ["Y", "4a", 0, 0.204, 0.6625], ["Ga", "4a", 0, 0.4405, 0.2609], ["Te", "4a", 0, 0.0439, 0.653], ["Te", "4a", 0, 0.2969, 0.0175], ["Te", "4a", 0, 0.3126, 0.3168], ["Te", "4a", 0, 0.3518, 0.6795], ["Te", "4a", 0, 0.4984, 0.9207]], "relaxed_in": "r²SCAN+rVV10", "starting_structure": "a measured one from the Crystallography Open Database"}, "values": {"host_band_gap_eV": 1.08, "stable_charges": [0], "transition_levels": [], "formation_energy_with_fermi_level_at_valence_band_top_eV": {"+2": 0.78, "0": 0.07}, "formation_energy_with_fermi_level_in_mid_gap_eV": 0.07, "growth_for_these_energies": {"favours_the_defect": "most", "chemical_potentials_from_elements_at_0_K_eV": {"Tm": -3.29, "Y": -3.42}, "in_equilibrium_with": ["solid BaTe from the Materials Project", "solid BaGa₂Te₄ (structure by analogy)", "solid BaTm₂Te₄ from the Materials Project"]}}, "ground_state": {"method": "r²SCAN+rVV10", "program": "our DFT code", "energy_above_hull_meV_per_atom": 0, "magnetic_order": "none"}, "notes_on_the_results": {"notes": ["Aligned by the mean electrostatic potential, HSE06's valence-band top lies 0.23 eV below r²SCAN+rVV10's, and its conduction-band bottom 0.17 eV above r²SCAN+rVV10's, whose gap is 0.68 eV with the supercell's settings. These values leave out spin–orbit coupling, which narrows the ground state's gap by 0.23 eV. Unless it is said below, a deep level stays put while those edges move, so its depth changes by that edge's shift.", "The defect is neutral at every Fermi level, with no level in the gap. No positive state was found to be stable in the gap (though the crossing (+2/0) lies only 0.36 eV inside the valence band).", "At a charge of 0, it has 6 Te at 2.96 to 3.19 Å, where Y had 6 Te at 2.99 to 3.23 Å.", "At a charge of +2 it or the atoms near it can rearrange, but the best such structure that was found misses being stable by 0.71 eV where it comes nearest: it has 6 Te at 2.92 to 3.14 Å and 1 Ga at 3.48 Å, where Y had 6 Te at 2.99 to 3.23 Å, and lies 0.6 Å off the site, and 2 Te atoms have moved 0.7 to 0.9 Å towards the defect's site, and two Te have formed a bond of 2.86 Å."]}, "run_times": {"this_property": ["Our DFT code, r²SCAN single point (18 atoms, 20 k-points): 29 s on 4 vCPUs (AMD EPYC).", "Our DFT code, r²SCAN single point (18 atoms, 81 k-points): 22 s on 16 vCPUs (AMD EPYC).", "Our DFT code, r²SCAN single point with band energies, 2 runs (18 atoms, 40 k-points): 23 s (bands at 16 k-points) and 54 s (bands at 66 k-points) on 16 vCPUs (AMD EPYC).", "Our DFT code, r²SCAN single point with band energies (18 atoms, 40 k-points, bands at 4 k-points): 37 s on 4 vCPUs (AMD EPYC 9R45).", "Our DFT code, HSE06 single point with band energies (18 atoms, 24 k-points, bands at 1 k-point): 4.0 min on 32 vCPUs (AMD EPYC).", "Our DFT code, r²SCAN DFPT Γ-point phonons, permittivity and Born charges with their ground state (18 atoms, 81 k-points, further k-points of its own for the field's response): 16 s on one H100 GPU.", "pydefect, finite-size charge corrections, 18 runs: 2 to 4 s each on 4 vCPUs, summing to 53 s.", "Its runs, timed or not, include those on the perfect crystal, and any on an element, but not those behind its hull of competing phases."]}}